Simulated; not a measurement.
{"formula": "MnNi", "space_group": "Pm-3m", "property": "pair of antisites", "of": {"defect": "Mn and Ni on each other's sites", "charge": 0}, "method": {"name": "r²SCAN supercell, relaxed in a fixed cell", "program": "dft", "known_error": "It wasn't checked against measurement; in seven tests a larger cell changed it by up to 0.34 eV, and may change it by more where the two atoms aren't neighbours or leave their sites."}, "notes": ["Those differ slightly, which adds to the error of any difference between the runs, and can by itself fail a check.", "Two nearby atoms of unlike elements, from among Mn and Ni, were exchanged in a ferromagnetic supercell of 64 atoms that repeats every 10.1 Å, and all atoms were relaxed in the fixed cell.", "The remaining notes are on the crystal's structure and ground state.", "r²SCAN can give a metal moments that are too large, or that the real one lacks, and can choose the wrong order.", "r²SCAN's large moments on Mn made several metals' volumes over 5% too large in our tests."], "structure": {"cell": {"a": 2.921}, "sites": [["Mn", "1a", 0, 0, 0], ["Ni", "1b", 0.5, 0.5, 0.5]], "relaxed_in": "r²SCAN", "starting_structure": "a calculated one from the Materials Project"}, "values": {"energy_to_exchange_two_nearby_atoms_eV": 1.44}, "ground_state": {"method": "r²SCAN", "program": "dft", "energy_above_hull_meV_per_atom": 0, "magnetic_order": "ferromagnetic"}, "notes_on_the_results": {"notes": ["The pair is Mn–Ni (2.53 Å), whose exchange takes 1.44 eV.", "The mean distance to the atoms that were nearest to each site goes from 2.53 to 2.54 Å with Ni on Mn's site (7 Ni and 1 Mn) and from 2.53 to 2.54 Å with Mn on Ni's site (1 Ni and 7 Mn).", "The exchanged atoms' moments: Ni −0.2 μB, against +1.0 on its own site; Mn −3.5 μB, against +3.8 on its own site. Each is counted in a sphere whose size follows the atom's shortest bond, so part of a change can come from that. It changes the crystal's net moment by −9.91 μB.", "A learned potential (PET-OMat) gave DFT its first guess, and found no other low minimum by pushing the atoms around this pair, leaving aside any in which it goes back."]}, "run_times": {"this_property": ["The learned potential PET-OMat, relaxations of a supercell with an antisite pair (64 atoms, 1 defect position): 18 s on 16 vCPUs (AMD EPYC).", "r²SCAN relaxation in a fixed cell, 3 runs (64 atoms, 3×3×3 k-mesh, spin-polarised): from 83 s (4 steps) to 2.8 min (5 steps) on 16 vCPUs (AMD EPYC), summing to 6.2 min.", "r²SCAN single point, 3 runs (64 atoms, spin-polarised): from 90 s (3×3×3 k-mesh) to 8.8 min (6×6×6 k-mesh) on 16 vCPUs (AMD EPYC), summing to 12 min.", "r²SCAN single point, 2 runs (2 atoms, spin-polarised): 6 s (864 k-points) and 10 s (6,912 k-points) on 4 vCPUs (AMD EPYC).", "r²SCAN single point (64 atoms, 3×3×3 k-mesh, spin-polarised): 5.9 min on 16 vCPUs (AMD EPYC).", "Together these used 6.5 vCPU-hours.", "Its runs, timed or not, include those on the perfect crystal."]}}